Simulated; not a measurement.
{"material": "Al2NiSc", "structure_type": "space group Cmcm", "space_group": "Cmcm (63)", "method": "Plane-wave PAW DFT, on a perfect, fully ordered crystal. r²SCAN, PBEsol and RPBE each relaxed it at 0 K within its space group, and searched its primitive cell for a lower electronic or magnetic state. Each keeps its own lattice. The main method is r²SCAN, whose lattice and moments any further method takes, with no such search. Spin–orbit coupling is left out unless it's named. The linearised Boltzmann equation was solved with harmonic phonons and their couplings from density-functional perturbation theory. It leaves out thermal expansion, anharmonicity, defects, and scattering by other electrons or by spins. A mean resistivity is that of the mean conductivity. A mean free path is the Fermi surface's ρλ over the resistivity, unless it's weighted by the current.", "lab_check": "This method missed its lab check. At room temperature the main method differed from the measured phonon-limited resistivities of 10 compounds by a factor of 1.6 on average (7 too low). Studies of one compound can differ by 70%. It differed from 16 less certain values, most of which include defects' resistance, by a factor of 1.9 on average (15 too low).", "conventional_cell_by_method": {"r²SCAN": {"a_A": 3.9922, "b_A": 9.4967, "c_A": 6.6563}, "PBEsol": {"a_A": 3.9758, "b_A": 9.4406, "c_A": 6.6353}, "RPBE": {"a_A": 4.0472, "b_A": 9.6235, "c_A": 6.7565}}, "primitive_cell_in_r²SCAN": {"vectors_A": [[1.9961, -4.7483, 0.0], [1.9961, 4.7483, 0.0], [0.0, 0.0, 6.6563]], "fractional_sites": [["Sc", 0.5662, 0.4338, 0.25], ["Sc", 0.4338, 0.5662, 0.75], ["Al", 0.8519, 0.1481, 0.4487], ["Al", 0.1481, 0.8519, 0.5513], ["Al", 0.1481, 0.8519, 0.9487], ["Al", 0.8519, 0.1481, 0.0513], ["Ni", 0.2898, 0.7102, 0.25], ["Ni", 0.7102, 0.2898, 0.75]]}, "by_method": {"r²SCAN": {"resistivity_uohm_cm": {"295 K": {"along a": 11.3, "along b": 21.1, "along c": 24.2, "mean": 16.9}, "373 K": {"along a": 14.8, "along b": 27.5, "along c": 31.6, "mean": 22.1}, "673 K": {"along a": 27.3, "along b": 49.5, "along c": 58.0, "mean": 40.5}}, "at_295_K": {"mean_free_path_nm": {"along a": 10.3, "along b": 7.7, "along c": 9.99}, "current_weighted_mean_free_path_nm": {"along a": 11.4, "along b": 8.62, "along c": 10.6}}, "on_the_0_K_Fermi_surface": {"electron_phonon_coupling": 0.252, "transport_coupling": {"along a": 0.252, "along b": 0.324, "along c": 0.227}, "log_mean_phonon_meV": 23.0, "squared_plasma_energy_eV2": {"along a": 23.8, "along b": 16.2, "along c": 9.88}}}, "PBEsol": {"resistivity_uohm_cm": {"295 K": {"along a": 12.4, "along b": 22.3, "along c": 26.5, "mean": 18.4}, "373 K": {"along a": 16.1, "along b": 28.9, "along c": 34.5, "mean": 23.9}, "673 K": {"along a": 29.8, "along b": 52.1, "along c": 63.4, "mean": 43.8}}, "at_295_K": {"mean_free_path_nm": {"along a": 9.31, "along b": 7.19, "along c": 9.04}, "current_weighted_mean_free_path_nm": {"along a": 10.3, "along b": 8.08, "along c": 9.67}}, "on_the_0_K_Fermi_surface": {"electron_phonon_coupling": 0.25, "transport_coupling": {"along a": 0.255, "along b": 0.318, "along c": 0.229}, "log_mean_phonon_meV": 22.3, "squared_plasma_energy_eV2": {"along a": 22.0, "along b": 15.0, "along c": 9.12}}}, "RPBE": {"resistivity_uohm_cm": {"295 K": {"along a": 13.4, "along b": 24.0, "along c": 28.1, "mean": 19.7}, "373 K": {"along a": 17.3, "along b": 31.0, "along c": 36.5, "mean": 25.6}, "673 K": {"along a": 32.0, "along b": 55.7, "along c": 66.7, "mean": 46.7}}, "at_295_K": {"mean_free_path_nm": {"along a": 8.93, "along b": 7.06, "along c": 8.68}, "current_weighted_mean_free_path_nm": {"along a": 9.88, "along b": 7.9, "along c": 9.25}}, "on_the_0_K_Fermi_surface": {"electron_phonon_coupling": 0.253, "transport_coupling": {"along a": 0.259, "along b": 0.317, "along c": 0.231}, "log_mean_phonon_meV": 21.5, "squared_plasma_energy_eV2": {"along a": 20.8, "along b": 14.0, "along c": 8.74}}}}, "mean_resistivity_at_295_K": {"range_across_methods_as_percent_of_their_mean": 15.0, "over_copper's_in_the_same_functional": {"r²SCAN": 10.2, "PBEsol": 11.3, "RPBE": 10.6}}, "convergence_in_r²SCAN_at_295_K": {"meshes": {"electrons": [16, 16, 8], "phonons": [4, 4, 2], "scattering": [16, 16, 8]}, "compared_with": "only a scattering mesh of half the divisions", "largest_change_of_the_resistivity_along_an_axis_percent": 0.3}, "run_times": ["r²SCAN relaxation of the crystal, with a search for lower electronic states, in the DFT code (8 atoms): 267 s on 32 vCPUs (Intel Xeon).", "PBEsol relaxation of the crystal, with a search for lower electronic states, in the DFT code (8 atoms): 88 s on 32 vCPUs (AMD EPYC).", "RPBE relaxation of the crystal, with a search for lower electronic states, in the DFT code (8 atoms): 85 s on 32 vCPUs (AMD EPYC).", "r²SCAN phonons and phonon-limited resistivity, in the DFT code, 2 runs (8 atoms): 1,204 to 1,353 s each on 32 vCPUs (AMD EPYC).", "PBEsol phonons and phonon-limited resistivity, in the DFT code, 2 runs (8 atoms): 1,003 to 1,065 s each on 32 vCPUs (AMD EPYC).", "RPBE phonons and phonon-limited resistivity, in the DFT code, 2 runs (8 atoms): 840 to 1,370 s each on 32 vCPUs (AMD EPYC, Intel Xeon)."]}